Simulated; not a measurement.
{"material": "amorphous C₄₃H₂₉N₁₅Si₁₃ at 1.940 g/cm³", "nominal_atomic_percent": {"C": 43.0, "H": 29.0, "N": 15.0, "Si": 13.0}, "how_its_cells_were_made": "Learned potentials (NEPs) cooled 6 melts of about 126 atoms (starting temperature 3700 to 4000 K) at 8.1 to 35 K/ps, at the stated density. Of several coolings of each, the amorphous one of lowest energy was annealed by the learned potential PET-MAD. The amorphous ones were 6 from NEP89. VASP, in r²SCAN+rVV10 without spin, then relaxed each glass's atoms at 0 K. Springs hindered gas molecules from forming while it was hot. The density is an input. So fast a quench leaves far more dangling bonds than a real film has, and the composition may really crystallise or unmix.", "remarks": ["Some of these results are doubtful; see the notes after them."], "cell": "Number 2 of 6. One cell's values scatter about the glass's.", "atoms_in_the_cell": {"C": 55, "H": 37, "N": 19, "Si": 17}, "structure": {"method": "A learned potential's quench, last relaxed in r²SCAN+rVV10 by our DFT code.", "cubic_cell_side_angstrom": 10.726, "positions_angstrom": {"C": [[8.9, 7.23, 8.47], [8.78, 1.67, 8.59], [9.29, 2.86, 1.73], [7.61, 4.33, 5.58], [0.17, 4.42, 9.97], [1.16, 4.51, 8.84], [6.82, 9.83, 10.7], [9.22, 6.51, 2.95], [3.05, 6.73, 2.77], [0.02, 3.94, 3.39], [3.09, 0.52, 1.93], [9.16, 1.92, 0.77], [8.54, 2.53, 7.5], [8.16, 6.98, 2.14], [7.43, 3.34, 7.87], [10.51, 6.8, 0.27], [7.62, 1.59, 9.49], [5.95, 4.2, 3.89], [6.23, 7.31, 10.59], [9.92, 0.8, 8.87], [10.68, 6.78, 2.78], [0.84, 7.09, 3.91], [2.99, 7.94, 4.78], [9.35, 2.74, 6.31], [10.58, 3.4, 2.16], [3.36, 0.81, 4.42], [7.48, 0.14, 0.75], [8.98, 3.69, 5.4], [7.62, 5.62, 4.76], [0.25, 7.46, 5.26], [6.58, 3.48, 4.84], [4.4, 6.56, 2.79], [1.29, 3.65, 7.83], [7.96, 8.18, 1.44], [6.31, 5.61, 4.03], [8.86, 5.46, 3.88], [7.28, 5.82, 7.48], [7.94, 1.3, 0.22], [4.18, 10.28, 2.34], [3.2, 1.86, 5.23], [10.34, 5.85, 10.02], [6.94, 8.5, 0.48], [9.58, 4.33, 4.24], [2.21, 7.27, 3.79], [5.32, 4.02, 1.51], [0.48, 6.61, 1.5], [4.01, 0.83, 3.1], [6.78, 2.81, 9.11], [1.28, 7.55, 6.43], [9.61, 6.13, 8.84], [7.69, 7.07, 7.65], [2.67, 7.82, 6.07], [7.28, 4.54, 7.07], [5.01, 3.85, 2.81], [5.51, 6.67, 3.73]], "H": [[6.44, 2.42, 5.05], [3.87, 9.35, 2.81], [7.32, 6.3, 2.11], [10.46, 9.87, 1.54], [10.26, 6.66, 5.53], [2.94, 10.58, 4.74], [8.27, 8.73, 9.76], [5.03, 10.19, 1.68], [9.43, 5.27, 8.21], [6.35, 4.28, 1.28], [4.55, 5.78, 6.06], [0.72, 2.73, 7.81], [4.79, 6.17, 1.85], [6.68, 7.14, 9.59], [7.76, 6.52, 5.34], [8.65, 8.98, 1.69], [0.5, 10.15, 3.8], [3.62, 2.84, 5.02], [9.77, 0.19, 3.93], [1.76, 5.41, 8.85], [1.99, 3.8, 7.02], [6.51, 6.4, 0.39], [4.78, 1.58, 2.93], [10.28, 2.19, 6.19], [3.98, 3.62, 3.08], [3.97, 8.29, 4.5], [1.17, 6.72, 7.14], [8.39, 3.23, 2.23], [2.69, 1.73, 6.17], [7.73, 10.65, 1.78], [1.01, 4.27, 3.71], [7.72, 8.58, 4.45], [6.75, 3.55, 9.93], [0.03, 0.99, 8.18], [5.79, 7.64, 4.12], [2.1, 0.22, 2.28], [10.08, 3.77, 9.65]], "N": [[10.29, 9.62, 6.85], [5.43, 8.65, 6.39], [3.97, 2.38, 10.25], [4.39, 3.26, 7.59], [9.11, 8.51, 9.18], [7.54, 9.99, 7.72], [3.07, 10.35, 10.04], [1.29, 1.84, 0.13], [2.49, 4.49, 0.87], [2.98, 7.33, 0.13], [3.97, 8.25, 8.77], [4.4, 6.07, 7.02], [2.43, 10.23, 7.32], [8.13, 8.79, 5.35], [10.58, 9.97, 0.53], [5.09, 0.55, 8.41], [1.04, 8.64, 9.16], [10.22, 10.01, 3.93], [4.44, 5.28, 9.69]], "Si": [[2.23, 6.21, 1.25], [2.59, 8.69, 9.88], [10.55, 0.92, 10.68], [6.6, 10.67, 9.0], [4.93, 2.25, 8.78], [1.15, 9.15, 7.46], [4.01, 4.0, 0.19], [10.51, 8.52, 10.31], [9.85, 8.99, 5.28], [1.03, 3.52, 0.68], [4.47, 7.03, 10.04], [2.9, 1.11, 0.19], [7.02, 8.67, 6.69], [3.66, 10.33, 8.39], [9.21, 9.97, 8.06], [4.4, 4.79, 8.06], [4.2, 7.81, 7.06]]}}, "density": {"method": "It's an input.", "g_per_cm3": 1.94}, "pressure": {"method": "The static pressure at that density, in r²SCAN+rVV10 by our DFT code.", "known_error": "It was within 1.5 GPa of VASP's in 19 films. It depends on the quench, and isn't a prediction of a deposited film's stress.", "gpa": 0.0}, "thermal_conductivity": {"method": "Calculated by the harmonic theory of Allen and Feldman, in r²SCAN+rVV10 without spin, by our plane-wave PAW DFT code. That relaxed the cell's atoms again at its volume, to 0.003 eV/Å, and found its force constants by perturbation theory, at 500 eV and the k-point (¼, ¼, ¼). They were interpolated to 4×4×4 wavevectors. The long-ranged forces of the Born charges are left out in this cell, where the filled and empty levels at that k-point, which may be a defect's, lie within 0.5 eV, and the levels there are smeared by 0.05 eV. A mode's diffusivity sums its couplings to the others by the heat flux, and we gave that sum's delta function a Gaussian's standard deviation of 2.1 meV, which is four spacings of the lower half of the modes. The modes have Bose–Einstein statistics, and the structure is frozen at every temperature. Anharmonicity, the long free paths of sound waves, any electrons' heat and a film's interfaces are left out.", "known_error": "It failed its check, and can read far too low. For 17 films of silicon nitride, silicon and carbon at room temperature, it gave a median 0.7 of the measured value, and 0.4 to 1.0 for eight in ten. It told them apart no better than one constant does. Hydrogenated silicon came out at a third of the measured value, and a bulk diamond-like carbon at under a tenth. Three carbon films read 0.8 to 1.5 at room temperature, and 0.4 to 0.9 at 100 K.", "at_300_k_w_per_m_k": 0.837, "along_x_y_and_z_at_300_k_w_per_m_k": [0.892, 0.802, 0.818], "by_temperature_w_per_m_k": {"100 K": 0.333, "150 K": 0.512, "200 K": 0.652, "250 K": 0.758, "300 K": 0.837, "400 K": 0.943, "500 K": 1.01, "600 K": 1.05}}, "notes_on_the_results": {"remarks": ["The cells together hold free molecules, which a real film might lose: 1 C2H6."]}, "run_times": ["r²SCAN+rVV10 relaxation, perturbation theory and Allen–Feldman sums in our DFT code (128 atoms): 886 s on 16 vCPUs (AMD EPYC)."]}